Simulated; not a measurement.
{"formula": "Rb2LiUS4", "space_group": "P2/m", "property": "orbital make-up of the electronic states", "method": {"name": "r²SCAN+rVV10, with Löwdin's projections of the states", "program": "our DFT code", "known_error": "In our tests on 61 crystals, our DFT code and VASP agreed within 0.05 eV on a centre and 1 point on a share nine times in ten, but another choice of orbitals often changes a share by 10 to 60% of itself, and typically moves a centre by 0.1 eV, or by 0.3 for an early metal's d and 0.7 for a metal's p."}, "notes": ["Our DFT code projects the states on free atoms' orbitals, made orthogonal by Löwdin's method, and our own script averages over energy, so counts and shares are approximate.", "A shell's centre is the mean energy of the middle 80% of its filled states, over all its element's atoms, and its marks are the means around their 10% and 90% points. Its count includes its share of the bonds, so a formally empty shell has one too.", "Energies are from the valence-band top, and states are counted down to −12 eV, or −17 for Rb 4p, U 6d and S 3p. A shell may have gaps between its marks, so its centre is a mean and needn't be a level. Weight in a distant band can pull a mark far out, and the centre too.", "In reality the 5f states of U are much changed by spin–orbit coupling and by correlation, which are left out, so their figures are only a rough guide.", "The shares of the highest filled and the lowest empty state are means over any states that are degenerate with them. Those within 0.3 eV can differ, since a flatter band nearby can outweigh that state.", "The rest of the states lies in shells that aren't named, such as most elements' outer s, or in no orbital, as between the atoms. Most metals' empty p shells aren't projected on, so their neighbours' counts and shares take in part of that weight.", "The d shell of U is wide enough to take in part of the neighbours' states, so its weight in the filled states can be too high.", "These states are calculated without spin–orbit coupling, which would split Rb 4p.", "The remaining notes are on the crystal's structure and ground state.", "A partly filled 5f shell has several states in r²SCAN, and a calculation can end in one that is up to 0.1 eV per atom above the lowest, with another gap and another ranking of the magnetic orders.", "The ground state's moments on uranium are the spins alone, without the orbital moments that spin–orbit coupling brings. The real moments on uranium, and their order, may be quite different, or they may vanish.", "r²SCAN puts the filled 5f levels of uranium too high and the empty ones too low, so the real gap may be much wider than r²SCAN's.", "With spin–orbit coupling a gap in r²SCAN+rVV10 is usually too narrow, so it needn't be nearer the real one than the gap without.", "r²SCAN+rVV10 can choose the wrong magnetic order, or give one to a crystal that really has none."], "structure": {"cell": {"a": 6.699, "b": 4.113, "c": 7.864, "beta": 107.01}, "sites": [["Rb", "1a", 0, 0, 0], ["Rb", "1e", 0.5, 0.5, 0], ["Li", "1f", 0, 0.5, 0.5], ["U", "1g", 0.5, 0, 0.5], ["S", "2m", 0.2535, 0, 0.6891], ["S", "2n", 0.2766, 0.5, 0.3134]], "relaxed_in": "r²SCAN+rVV10", "starting_structure": "a calculated one from the Alexandria database"}, "values": {"filled_shells": {"Rb 4p": {"electrons_per_atom": 6.0, "centre_eV": -10.71, "lower_mark_eV": -11.5, "upper_mark_eV": -10.1}, "U 6d": {"electrons_per_atom": 2.6, "centre_eV": null, "lower_mark_eV": null, "upper_mark_eV": -1.6}, "U 5f": {"electrons_per_atom": 2.8, "centre_eV": -0.8, "lower_mark_eV": -2.0, "upper_mark_eV": 0.0}, "S 3p": {"electrons_per_atom": 4.7, "centre_eV": -1.74, "lower_mark_eV": -3.0, "upper_mark_eV": -0.6}}, "shares_within_0.3_eV_of_the_valence_band_top_percent": {"U 5f": 98, "S 3p": 2}, "shares_within_0.3_eV_of_the_conduction_band_bottom_percent": {"U 5f": 86, "S 3p": 9, "U 6d": 2, "the rest": 3}, "shares_of_the_highest_filled_state_percent": {"U 5f": 98, "S 3p": 2}, "shares_of_the_lowest_empty_state_percent": {"U 5f": 81, "U 6d": 8, "S 3p": 7, "the rest": 4}}, "ground_state": {"method": "r²SCAN+rVV10", "program": "our DFT code", "energy_above_hull_meV_per_atom": 31, "magnetic_order": "antiferromagnetic"}, "notes_on_the_results": {"notes": ["Part of U 6d lies far down, among the s bands, which pull its lower mark down to −11.8 eV, and can pull its centre too, which comes out at −4.20 eV, so neither is given as a value.", "The highest energy at which Rb 4p holds most of the states is −9.72 eV, and the next band begins 6.15 eV above that."]}, "run_times": {"this_property": ["Our DFT code, r²SCAN+rVV10 single point with density of states (16 atoms, 4×4×4 k-mesh, 576-point k-mesh for the density of states, spin-polarised): 86 s on 16 vCPUs (Intel Xeon)."]}}